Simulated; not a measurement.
{"formula": "La3SbAs2", "space_group": "Immm", "property": "relaxed structure and formation energy", "method": {"name": "r²SCAN+rVV10", "program": "dft"}, "notes": ["A learned potential took the relaxation's first steps, and DFT finished it. No distortion of lower symmetry was looked for, except any that an order of spins or orbitals brings, so the crystal may be unstable against one.", "The values with spin–orbit coupling rest on a further run, with no atom moved. All the others leave it out.", "The hull is built from a list of measured and predicted phases of these elements, in the same method. Most of those were relaxed by a learned potential and then loosely by DFT, which in a few left the potential's cell as it was.", "A label such as La1 counts that element's sites, in the structure's order.", "The formation energy is relative to double hcp La, rhombohedral Sb and grey As.", "Our list of phases has no other structure of this formula, so none was compared."], "caution": "Some of these results are doubtful; see the notes after them.", "values": {"formation_energy_eV_per_atom": -1.705, "energy_above_hull_meV_per_atom": 24, "cohesive_energy_eV_per_atom": 5.31, "band_gap_eV": 0.0, "states_at_fermi_level_per_eV_per_atom": 0.05, "unenhanced_sommerfeld_coefficient_mJ_per_K2_per_mol_of_atoms": 0.11, "density_g_per_cm3": 6.1, "volume_Å3_per_atom": 31.21, "magnetic_order": "none", "formation_energy_with_spin_orbit_eV_per_atom": -1.709, "band_gap_with_spin_orbit_eV": 0.0, "states_at_fermi_level_with_spin_orbit_per_eV_per_atom": 0.06, "dimensions_of_bonding": 3, "is_polar": false, "nearest_neighbours_Å": {"La–As": 3.07, "La–Sb": 3.16}, "neighbours": {"La1": "4 As at 3.13 Å and 2 Sb at 3.16 Å", "La2": "4 As (2 at 3.07 and 2 at 3.16 Å) and 2 Sb at 3.23 Å [LaAs₄, with angles of 92 and 175°]", "Sb": "6 La (2 at 3.16 and 4 at 3.23 Å) [octahedron, angles 87 to 93°]", "As": "6 La (2 at 3.07, 2 at 3.13 and 2 at 3.16 Å) [AsLa₆ octahedron]"}, "lowest_mixture_of_other_formulas": [{"formula": "LaAs", "space_group": "Fm-3m", "share_of_atoms": 0.667, "formation_energy_eV_per_atom": -1.834, "structure_is_from": "the Materials Project"}, {"formula": "LaSb", "space_group": "Fm-3m", "share_of_atoms": 0.333, "formation_energy_eV_per_atom": -1.52, "structure_is_from": "the Materials Project"}], "energy_above_that_mixture_meV_per_atom": 24}, "structure": {"cell": {"a": 4.436, "b": 6.314, "c": 13.371}, "sites": [["La", "2a", 0, 0, 0], ["La", "4i", 0, 0, 0.3241], ["Sb", "2d", 0.5, 0, 0.5], ["As", "4j", 0.5, 0, 0.165]], "relaxed_in": "r²SCAN+rVV10", "before_relaxation": {"source": "a calculated one from the Alexandria database", "space_group": "Immm", "cell": {"a": 4.448, "b": 6.323, "c": 13.398}, "sites": [["La", "2a", 0, 0, 0], ["La", "4i", 0, 0, 0.3239], ["Sb", "2d", 0.5, 0, 0.5], ["As", "4j", 0.5, 0, 0.1648]]}}, "notes_on_the_results": {"notes": ["The states at the Fermi level are averaged over about 0.1 eV. Its bands overlap so little that this average may be what gives it most of them, so they and the Sommerfeld coefficient are only rough.", "Through its 4 As, La1 shares edges with 4 La, and corners with 12 La (La–As–La 92 to 179°). Through its 4 As, La2 shares edges with 5 La, and corners with 10 La (La–As–La 92 to 179°). That count leaves out Sb.", "The relaxed crystal is itself among the listed phases, one from Alexandria.", "No lower state came from starting with parallel spins.", "It has no gap, as the valence and conduction bands overlap, by at least 0.16 eV.", "With spin–orbit coupling it has no gap, as the valence and conduction bands overlap by at least 0.27 eV. Without it there is none, as they overlap by at least 0.16 eV. The two overlaps come from different k-points, so a change in them needn't all be the coupling's.", "Its bands, in r²SCAN+rVV10, touch or overlap only slightly, and that functional can close a real gap."], "on_the_method": {"known_error": "On compounds with a large volume per atom in our tests, it missed measured formation enthalpies by 0.06 eV per atom and volumes by 1.7% on average. Its competing phases and elements may have used any of our builds. Put on one zero, their energies agreed within 0.13 meV per atom in nine of ten, but about one magnetic run in fifty ended in another state."}}, "run_times": {"relaxation_and_ground_state": ["The learned potential PET-MAD, first guess at the structure, which DFT may not use (6 atoms): 16 s on 4 vCPUs (AMD EPYC).", "r²SCAN+rVV10 single point, 5 runs (6 atoms): from 8 s (48 k-points, spin-polarised) to 19 s (480 k-points) on 4 vCPUs (AMD EPYC), summing to 68 s.", "r²SCAN+rVV10 relaxation (6 atoms, 192 k-points, 4 steps): 9 s on 16 vCPUs (AMD EPYC).", "r²SCAN+rVV10 single point with band energies, 2 runs (6 atoms, 243 k-points): 11 s (bands at 220 k-points) and 15 s (bands at 639 k-points) on 16 vCPUs (AMD EPYC).", "r²SCAN+rVV10 single point with band energies (6 atoms, 243 k-points, bands at 20 k-points): 12 s on 4 vCPUs (AMD EPYC).", "r²SCAN+rVV10 single point with density of states (6 atoms, 135 k-points, 1,080-point k-mesh for the density of states): 9 s on 16 vCPUs (AMD EPYC).", "r²SCAN+rVV10+SOC single point with density of states (6 atoms, 135 k-points, 1,080-point k-mesh for the density of states): 24 s on 16 vCPUs (AMD EPYC).", "r²SCAN+rVV10+SOC single point with band energies (6 atoms, 135 k-points, bands at 10 k-points): 9 s on 16 vCPUs (AMD EPYC).", "Together these used 27 vCPU-minutes."]}}